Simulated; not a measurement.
{"formula": "Ag4GaTe5", "space_group": "I4/m", "property": "electric field gradients and quadrupole couplings", "method": {"name": "r²SCAN+rVV10", "program": "dft", "known_error": "In our tests on 74 crystals, 83 quadrupole couplings of various elements lay typically 10% from the measured ones, and within 25% four times in five, though small ones can be far off."}, "notes": ["The gradients are for atoms at rest. Vzz is the tensor's principal value of largest size. A coupling is the size of eQVzz/h, for the isotope's tabulated quadrupole moment Q (Stone, IAEA, INDC(NDS)-0833, 2021). A site's number counts its element's sites in the structure's order.", "Spin–orbit coupling is left out, which can move the gradients at and beside Te. In our tests it moved some heavy elements' by next to nothing, and Bi's in Bi₂Se₃ by over half."], "caution": "Some of these results are doubtful; see the notes after them.", "structure": {"cell": {"a": 9.184, "c": 5.768}, "sites": [["Ag", "8h", 0.2048, 0.3968, 0], ["Ga", "2a", 0, 0, 0], ["Te", "2b", 0, 0, 0.5], ["Te", "8h", 0.0874, 0.7064, 0]], "relaxed_in": "r²SCAN+rVV10", "starting_structure": "a calculated one from the Alexandria database"}, "values": {"sites": {"Ag": {"Vzz_1e21_V_per_m2": 1.99, "asymmetry": 0.1}, "Ga": {"Vzz_1e21_V_per_m2": 3.73, "asymmetry": 0.0, "Vzz_axis": "along c (towards a neighbouring Te)", "isotope": "69Ga", "quadrupole_coupling_size_MHz": 15.4, "highest_NQR_line_MHz": 7.72}, "Te1": {"Vzz_1e21_V_per_m2": -5.19, "asymmetry": 0.0}, "Te2": {"Vzz_1e21_V_per_m2": 2.85, "asymmetry": 0.24}}}, "ground_state": {"method": "r²SCAN+rVV10", "program": "dft", "energy_above_hull_meV_per_atom": 74, "magnetic_order": "none"}, "notes_on_the_results": {"notes": ["By Löwdin's projections, Ga's p orbital along the axis of Vzz holds 0.61 electrons, and the two across it 0.65 each on average. These counts move charge from anions to cations, so they compare only between sites with like neighbours, and to about 0.03 electron. In our tests an imbalance of under 0.2 electron followed the gradient poorly.", "At Ag, Te1 and Te2, a coarser mesh of k-points may change the gradient by up to a quarter, or by 0.04 × 10²¹ V/m² where it is small."]}, "run_times": {"this_property": ["r²SCAN+rVV10 single point with electric field gradients, 2 runs (10 atoms): 19 s (768 k-points) and 53 s (2,048 k-points) on 16 vCPUs (Intel Xeon).", "r²SCAN+rVV10 single point (10 atoms, 360 k-points): 21 s on 16 vCPUs (Intel Xeon).", "Together these used 25 vCPU-minutes."]}}